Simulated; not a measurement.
{"formula": "Na2CaCoO4", "space_group": "I-4", "property": "Bader charges", "method": {"name": "r²SCAN+U (U = 2.3 eV on Co), with Bader's analysis of the density", "program": "our DFT code", "known_error": "In our tests on over 100 crystals, our DFT code's and VASP's mean charges of an element differed by 0.01 e in the median, and by about 0.3 e at most, in perchlorates, where our DFT code's match a calculation with all the electrons."}, "notes": ["A Bader charge is not an oxidation state: in a salt it's usually smaller, and in an alloy it also counts how the atoms share the space.", "Our own script averages the atoms' charges, and gives any maximum of the density on a bond between two like atoms of a non-metal or metalloid to those atoms.", "The remaining notes are on the crystal's structure and ground state.", "In our tests on oxides, the gap in r²SCAN with a U missed measured ones by 0.5 eV on average, and was about as often too wide as too narrow.", "r²SCAN+U can choose the wrong magnetic order, or give one to a crystal that really has none."], "values": {"mean_charges_e": {"Na": 0.87, "Ca": 1.58, "Co": 1.54, "O": -1.22}, "mean_basin_volumes_Å3": {"Na": 8.2, "Ca": 12.2, "Co": 10.4, "O": 15.6}}, "structure": {"cell": {"a": 5.578, "c": 6.525}, "sites": [["Na", "2a", 0, 0, 0], ["Na", "2c", 0, 0.5, 0.25], ["Ca", "2b", 0, 0, 0.5], ["Co", "2d", 0, 0.5, 0.75], ["O", "8g", 0.2172, 0.2803, 0.684]], "relaxed_in": "r²SCAN+U (U = 2.3 eV on Co)", "starting_structure": "a calculated one from the Alexandria database"}, "ground_state": {"method": "r²SCAN+U", "program": "our DFT code", "energy_above_hull_meV_per_atom": 95, "magnetic_order": "antiferromagnetic"}, "run_times": {"this_property": ["Our DFT code, r²SCAN+U single point with Bader charges (32 atoms, 128 k-points, spin-polarised): 28 s on 16 vCPUs (AMD EPYC)."]}}